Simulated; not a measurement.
{"material": "amorphous In₂O₃", "defect": "Gd in place of In", "method": "These results are calculated by density functional theory, in the hybrid HSE06 unless a key names another functional. The film is modelled by 6 periodic cells, with no surface, which were chosen from 8 for a low energy and a wide gap. First the learned potential PET-MAD-S 1.6 quenched them from the melt at about 60 K/ps, with springs to keep hot anions from pairing. r²SCAN then aged each by keeping whichever of over 100 local disturbances lowered it, and r²SCAN+rVV10 relaxed it to zero stress. Plain r²SCAN then relaxed its atoms once more. Each site is a random In atom of a cell. The film only relaxes about the defect, and isn't melted or annealed with it, so an impurity that was there during growth may be bonded otherwise. Our plane-wave PAW DFT code relaxed each charge at fixed volume and spin, first in r²SCAN (500 eV) from distorted starts and from the neighbouring charges' structures, and then in HSE06 (450 eV) from the best of those, at the k-point (¼, ¼, ¼), with Γ too for the band edges. Spin–orbit coupling and zero-point motion are left out. Charged cells have Kumagai and Oba's correction, and vertical levels that of Gake et al., both in our own code, with the film's dielectric constants from perturbation theory in r²SCAN, at Γ in one to three of its cells.", "known_error": "In our tests, mostly on vacancies, H and main-group guests in oxides and nitrides, a site's thermodynamic level in HSE06 moved by 0.05 eV in VASP at the same structures (root mean square), by 0.2 in a cell four times as large, and by 0.2 with 60% more starts, which moved a mean of six sites by 0.1. Most hardly moved, and a few by 1 eV or more. Those starts moved HSE06's vertical levels by 0.4 eV, and formation energies in both HSE06 and r²SCAN by 0.2, apart from two sites in Si₃N₄. Where we compared them, HSE06's gaps of such cells lay from about 1.5 eV under measured ones (SiO₂ and AlN) to about 1 over (Nb₂O₅), so whether a level near an edge is in a real film's gap isn't settled.", "check_against_measurements": "In HSE06, eleven vertical levels in amorphous oxides were 0.9 eV from measured absorption, photoemission and detrapping energies (root mean square), which misses our bar of 0.6, though an absorption also has the attraction that these leave out. The error in a change was 1.2 eV, against 2.1 for predicting none. HSE06's thermodynamic levels in two silicate glasses failed against redox potentials in melts: under 80% of pairs were in order, and changes were worse than predicting none. A melt compensates each charge and these cells don't, and the errors follow the defect's charge, by about 1 eV for each unit.", "warnings": ["Where a relaxed state has an unpaired hole on the film's anions, its spin was only tried parallel to the 4f shell's."], "definitions": "A level is the Fermi level at which two relaxed charges are equal in energy, whatever barrier lies between them. A vertical level keeps the atoms of its first charge, and has no attraction between electron and hole. Each method's edges are its own highest filled and lowest empty levels of the same cell with nothing added. They can be tail states, and they and the film's own traps can lie on the miscoordinated atoms that a fast quench leaves. U is the level at which a charge gains an electron less that at which it loses one. It is given only at sites where every carrier is on or beside the defect, and the spin on the Gd changes in both steps with no bond between anions made or broken, so its mean needn't be the difference of the mean levels. A carrier counts as spread if under about half of it lies in a sphere of 15 atoms' volume. So small a cell can't hold a shallow, hydrogen-like state. A state with no unpaired electron is spin-restricted. Each method has its own state of each charge, which is the lowest that it found, except that one with a spread carrier has to be 0.7 eV lower to count, and one with a carrier trapped elsewhere 0.5 eV. Charges that weren't tried can be lower, as the film itself can trap further carriers. A bond is any contact within 0.45 Å of the covalent radii's sum that no third atom bridges at over 80°. Formation energies have the Fermi level at the method's own valence edge, and exchange atoms with hcp Gd and tetragonal In. They leave out what the glass itself gained, where undoing the defect shows a gain. If the Gd held all the change, its formal valence would be the charge plus 3. An atom's spin or share is that in its Voronoi cell.", "charges_tried": ["+1", "0", "−1"], "site": "6 of 6", "place_angstrom": [6.63, -0.08, 4.91], "bonds_of_the_In_that_was_there_in_r2scan": "O at 2.08, O at 2.12, O at 2.14, O at 2.15, O at 2.20 Å", "the_host_cells_atoms_by_number_of_bonds_in_r2scan": {"In": {"4": 2, "5": 14, "6": 26}, "O": {"3": 18, "4": 45}}, "structure_before_relaxing_made_from_the_r2scan_host": {"lattice_angstrom": [[11.259, -0.035, -0.654], [-0.027, 11.028, 0.091], [-0.638, 0.089, 11.024]], "positions_angstrom": {"In1": [0.72, 10.88, 9.2], "In2": [7.15, 8.45, 10.65], "In3": [4.49, 6.58, 10.65], "In4": [0.12, 1.04, 3.7], "In5": [6.17, 4.48, 4.5], "In6": [7.61, 6.42, 7.94], "In7": [10.41, 7.83, 2.29], "In8": [1.18, 4.99, 9.66], "In9": [8.27, 10.17, 2.39], "In10": [10.81, 8.02, 9.07], "In11": [3.63, 9.6, 10.62], "In12": [7.71, 7.74, 4.87], "In13": [8.23, 2.53, 2.06], "In14": [1.79, 7.67, 4.61], "In15": [1.99, 6.27, 1.59], "In16": [2.97, 4.67, 5.1], "In17": [6.49, 0.82, 10.46], "In18": [0.87, 2.53, 6.79], "In19": [9.32, 2.75, 8.66], "In20": [5.06, 8.12, 2.64], "In21": [4.71, 7.29, 5.83], "In22": [-0.7, 5.95, 6.53], "In23": [1.87, 10.05, 2.02], "In24": [1.62, 2.41, 0.79], "In25": [3.01, 10.61, 6.04], "In26": [4.08, 4.63, 8.11], "In27": [4.63, 3.55, 1.15], "In28": [5.5, 9.62, 8.06], "In29": [9.04, 2.07, 5.19], "In30": [2.17, 7.76, 7.84], "In31": [10.31, 10.77, -0.1], "In32": [6.56, 4.09, 10.12], "In33": [7.63, 5.96, 1.83], "In34": [10.71, 9.65, 5.24], "In35": [3.25, 1.99, 3.69], "In36": [8.71, 10.1, 7.73], "In37": [10.16, 5.12, -0.29], "In38": [6.27, 1.98, 7.12], "In39": [0.11, 4.35, 3.65], "In40": [3.28, 1.84, 8.97], "In41": [5.28, 0.47, 1.94], "O42": [10.8, 5.76, 1.65], "O43": [1.98, 3.65, 8.28], "O44": [2.46, 2.71, 5.44], "O45": [6.4, 7.57, 1.16], "O46": [0.03, 9.66, 11.04], "O47": [4.36, 3.42, 9.99], "O48": [8.71, 8.06, 8.79], "O49": [2.01, 0.73, 7.52], "O50": [0.33, 6.61, 8.25], "O51": [1.97, 5.71, 3.6], "O52": [1.72, 1.25, 10.27], "O53": [8.78, 3.69, 0.42], "O54": [10.75, 9.52, 7.48], "O55": [9.86, 0.67, 8.89], "O56": [3.73, 7.26, 1.06], "O57": [8.85, 0.79, 0.81], "O58": [7.88, 0.71, 6.55], "O59": [6.47, 7.98, 6.83], "O60": [3.58, 1.78, 1.6], "O61": [7.17, 2.28, 9.05], "O62": [5.83, 5.66, 8.89], "O63": [2.01, 9.12, 9.42], "O64": [6.0, 6.63, 4.13], "O65": [10.35, 10.03, 3.13], "O66": [0.6, 0.63, 1.64], "O67": [1.29, 2.82, 2.88], "O68": [7.2, 10.22, 9.25], "O69": [0.07, 6.41, 10.91], "O70": [4.99, 0.82, 3.92], "O71": [8.54, 7.45, 2.99], "O72": [7.96, 0.91, 3.56], "O73": [4.39, 3.87, 3.46], "O74": [1.46, 9.16, 6.14], "O75": [-1.11, 3.02, 7.43], "O76": [10.92, 0.86, 5.14], "O77": [4.58, 0.19, 9.49], "O78": [11.7, 4.45, 5.03], "O79": [3.84, 8.84, 7.1], "O80": [8.66, 9.43, 5.66], "O81": [3.89, 9.91, 1.58], "O82": [-0.4, 3.61, 10.58], "O83": [6.63, 9.36, 3.66], "O84": [3.76, 8.4, 4.26], "O85": [5.19, 0.07, 6.49], "O86": [10.0, 2.68, 3.29], "O87": [10.95, 7.44, 4.43], "O88": [6.58, 10.27, 0.96], "O89": [7.65, 4.31, 3.07], "O90": [8.5, 6.41, -0.04], "O91": [9.36, 9.09, 0.81], "O92": [2.63, 6.5, 6.2], "O93": [7.21, 3.11, 5.65], "O94": [1.22, 8.18, 2.58], "O95": [2.67, 4.4, 0.62], "O96": [8.54, 6.17, 6.06], "O97": [4.43, 2.69, 7.41], "O98": [2.13, 0.1, 3.97], "O99": [5.13, 8.39, 9.74], "O100": [6.36, 2.08, 1.05], "O101": [3.0, 6.17, 9.16], "O102": [8.54, 4.75, 8.85], "O103": [4.83, 5.14, 6.11], "O104": [6.05, 4.98, 0.72], "Gd105": [6.63, -0.08, 4.91]}}, "gap_in_hse06_ev": 1.91, "gap_in_r2scan_ev": 0.88, "levels": [{"charges": "+1/0", "above_valence_edge_in_hse06_ev": 0.85, "below_conduction_edge_in_hse06_ev": 1.07, "above_valence_edge_in_r2scan_ev": 0.15, "notes_on_hse06": ["Here a carrier lies mainly on the film's atoms beyond the defect's first neighbours at charge +1, in a trap that the film has anyway or that the defect made."]}, {"charges": "0/−1", "above_valence_edge_in_hse06_ev": null, "below_conduction_edge_in_hse06_ev": null, "notes_on_hse06": ["Here there is no value, as a carrier is spread over the cell at charge −1."]}], "states_in_hse06": [{"charge": "+1", "unpaired_electrons": 8, "carriers": "some trapped elsewhere in the film", "lowest_of_the_charges_tried_at_fermi_levels": "below 0.85 eV", "formation_energy_in_r2scan_ev": -4.56, "correction_included_in_hse06_ev": 0.22, "bonds_of_the_added_Gd": "O at 2.20, O at 2.21, O at 2.25, O at 2.30, O at 2.33, O at 2.54 Å", "atoms_with_most_spin": [{"atom": "Gd105", "spin": 6.98}, {"atom": "O47", "spin": 0.58, "from_the_added_atom_angstrom": 6.4, "bonds": "In at 2.18, In at 2.23, In at 2.27 Å"}, {"atom": "O97", "spin": 0.4, "from_the_added_atom_angstrom": 4.5, "bonds": "In at 2.02, In at 2.10, In at 2.12 Å"}], "other_minima": [{"uncorrected_energy_over_this_in_hse06_ev": 0.29, "unpaired_electrons": 8}, {"uncorrected_energy_over_this_in_hse06_ev": 0.9, "unpaired_electrons": 8, "carriers": "on or beside the defect"}], "unpaired_electrons_tried_in_either_method": [8], "starts": {"HSE06": 3, "r²SCAN": 14}, "largest_force_ev_per_angstrom": 0.027, "relaxed_positions_of_atoms_that_moved_over_0.15_angstrom": {"In12": [7.8, 7.64, 4.77], "In27": [4.67, 3.59, 1.39], "In32": [6.65, 4.14, 10.0], "In33": [7.67, 5.77, 1.68], "O42": [10.93, 5.75, 1.56], "O45": [6.41, 7.42, 1.18], "O47": [4.53, 3.35, 9.74], "O53": [8.7, 3.89, 0.54], "O71": [8.69, 6.98, 3.01], "O83": [6.77, 9.19, 3.51], "O85": [5.11, 0.15, 6.61], "O89": [7.35, 4.19, 2.96], "O97": [4.53, 2.72, 7.6], "O104": [5.97, 4.88, 0.52], "Gd105": [6.64, -0.27, 4.95]}}, {"charge": "0", "unpaired_electrons": 7, "carriers": "on or beside the defect", "lowest_of_the_charges_tried_at_fermi_levels": "above 0.85 eV", "formation_energy_in_r2scan_ev": -4.4, "bonds_of_the_added_Gd": "O at 2.19, O at 2.21, O at 2.25, O at 2.28, O at 2.33, O at 2.54 Å", "atoms_with_most_spin": [{"atom": "Gd105", "spin": 6.98}], "unpaired_electrons_tried_in_either_method": [7], "starts": {"HSE06": 1, "r²SCAN": 9}, "largest_force_ev_per_angstrom": 0.022, "relaxed_positions_of_atoms_that_moved_over_0.15_angstrom": {"In33": [7.69, 5.82, 1.73], "O53": [8.7, 3.85, 0.52], "O71": [8.67, 7.1, 3.03], "O83": [6.75, 9.22, 3.53]}}, {"charge": "−1", "unpaired_electrons": 8, "carriers": "some spread over the cell", "bonds_of_the_added_Gd": "O at 2.19, O at 2.21, O at 2.24, O at 2.28, O at 2.33, O at 2.53 Å", "atoms_with_most_spin": [{"atom": "Gd105", "spin": 6.98}], "unpaired_electrons_tried_in_either_method": [8], "starts": {"HSE06": 2, "r²SCAN": 10}, "largest_force_ev_per_angstrom": 0.009, "relaxed_positions_of_atoms_that_moved_over_0.15_angstrom": {"In33": [7.69, 5.83, 1.74], "O53": [8.7, 3.85, 0.52], "O71": [8.67, 7.11, 3.03], "O83": [6.75, 9.22, 3.53], "Gd105": [6.65, -0.23, 4.95]}}]}